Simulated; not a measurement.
{"subject": "A step of wet etching: the Si–Sb bond of SiF₃–SbH₂, attacked in water by HF₂⁻, with 3 further water molecules", "context": "The cluster is a free molecule that stands for one site of antimony-doped silicon, with no lattice to hold it. The etchant is met in buffered and dilute HF. Clusters and etchants are crossed systematically, so this needn't be a workable etch, and one step's rate isn't a film's etch rate.", "cluster_smiles": "F[Si:1](F)(F)[SbH2:2]", "etchant_smiles": "[F-:3].F", "numbered_atoms": "1 is the centre, 2 leaves it, and 3 or an atom like it attacks. Protons on N, O, S and halogens are free to move, so the names are of the starting forms.", "total_charge": -1, "method": {"search": "A learned potential (OrbMol-v2), with a correction for the solvent that we fitted to DFT, searched at random for the complexes, intermediates and saddles, with protons passing directly or by way of the other molecules. It kept only paths on which the named etchant breaks the named bond, though a water may bind the centre too, and which leave the cluster's other bonds whole. So an attack by another of the molecules, on another bond or on a capping group may be faster. Most of that search ran on a quicker network that we taught to copy the potential, which then refined the lowest. All structures are closed shells, so no path by way of radicals, or of the solid's own electrons and holes, was searched.", "structures_and_vibrations": "B3LYP-D4 in PySCF, in a C-PCM continuum of water with SMD's radii (but at least 2 Å for metals), then converged the lowest candidates, followed each saddle downhill to both its ends by relaxations in short steps, and gave the vibrations, by differences of its forces. Its basis is def2-SVP on H to F, and def2-TZVP on heavier atoms without the main groups' f functions, with diffuse functions on N, chalcogens and halogens. Every structure, vibration and energy here is from DFT or beyond. ", "energies": "Final energies are single points by PySCF, in the def2-TZVPD basis with density fitting, in SMD's continuum of water at 25 °C, with SMD18's radii for Br and I and at least 2 Å for each metal. Elements past Kr have def2's scalar-relativistic core potentials, and there is no other relativity, no spin–orbit coupling and no counterpoise correction. The second continuum is C-PCM, with 1.2 times the van der Waals radii (1.32 Å for H, and at least 2.4 Å for metals) and no surface tensions. The values in a vacuum are on the same structures. There most ions with two or more negative charges don't bind their last electrons, which only the basis holds in. CCSD(T) is a composite estimate of its basis limit in a vacuum, with ωB97M-V's solvation energy added: Hartree–Fock in quadruple zeta, MP2's correlation extrapolated from triple and quadruple zeta (both by PySCF), and Psi4's DLPNO-CCSD(T) less its local MP2 in triple zeta, with its normal cut-offs, but for a tight one on pairs and looser ones on triples. The bases are jun-cc-pV(n+d)Z for H, B to F and Al to Cl, cc-pwCVnZ for the d block, and aug-cc-pwCVnZ less its highest diffuse shell for the heavier p block, with core potentials from Cu on. The d block's outer cores and the heavier p block's d shells are correlated, and other cores are frozen. On 14 small reactions of ours, the local approximation was 0.014 eV (0.6% of their mean size) from canonical CCSD(T) on average, and at most 0.04 eV (3%), and bound every complex a little too weakly.", "charges_and_bond_orders": "Charges, Wiberg's bond orders (both in intrinsic atomic orbitals) and frontier levels are ωB97M-V's in SMD. Atoms are numbered by their lines in that point's own structure, and angles are in degrees.", "free_energies": "A free energy adds to each method's energy the zero-point and thermal terms of a rigid rotor and harmonic oscillator, with Grimme's free-rotor entropy for soft modes, at 1 mol/L. Each state is the lowest arrangement that was found for it, with no symmetry number or entropy of conformers, so values are for one bond. Changes of conformer and of hydrogen bonds, the moves of protons away from an intermediate's centre or within the reactants' and products' complexes, and a metal's uptake of water are all taken to be fast.", "barriers_and_rates": "The barrier is the largest rise in free energy along the path, from the separate reactants, their complex, or any intermediate that is reached before that rise's top. B3LYP-D4, with estimated thermal terms, judges which minima off the path are so reached. But where such a minimum seemed deep enough to raise the barrier, and its way in lay within about 30 kJ/mol of that top, ωB97M-V at 25 °C settles it for all methods. Every method's barrier is along the path that is lowest by ωB97M-V, which needn't be its own lowest. Rates are Eyring's, with no tunnelling or recrossing. The continuum is that of pure water at 25 °C at every temperature, which is a rough stand-in for a hot or concentrated bath, and its own entropy is counted in the energy. Bringing molecules together costs a gas's entropy here, so a barrier from the separate reactants probably grows too fast with temperature, by roughly 15 kJ/mol in 100 K, and these rates give no reliable activation energy."}, "known_errors": "These calculations missed their check against measurements, in every method. On 31 measured rates of molecules in water, ωB97M-V's barriers are 13 kJ/mol (17%) off on average, which is over a hundredfold in rate. It orders 49 of 53 clearly different pairs of molecules' rates rightly, but its differences are about as far off as the measured ones are large. Against 19 etch rates of Si, Ge and their compounds, each taken as one site's barrier, it's 27 kJ/mol (30%) off, and orders only 16 of 21 clear pairs rightly, so it doesn't predict selectivities. Its 22 activation energies are 30 kJ/mol (51%) too low on average. No molecule tested an oxidation, fluoride's attack on Si, or any bond of Si or Ge but Si–O, and nothing tested HfO₂, ZrO₂, a low-k film or any III–V compound but AlN. In our own tests, three new searches in place of the one, with an earlier and less thorough way of following them up, moved 102 barriers by 4 kJ/mol (6%) on average, 13 of them by over 10, and by at most 26. Converging and vibrating the structures again in a triple-zeta basis on every atom moved 21 smaller cases' barriers by 1.2 kJ/mol (1.4%) on average, and by at most 4. The forces leave out the grid's response. Adding it, on a finer grid, moved 34 structures' free energies by 0.3 kJ/mol on average (0.4% of a typical barrier), and by at most 3.", "separate_reactants": {"about": "The zero of every level is the cluster alone at 1 mol/L, and the etchant together with its waters at 1 mol/L, each in the continuum. The etchant's waters are arranged as in a further search, for forms with fewer hydrogen bonds, whose softer vibrations lower the free energy. ", "cluster": {"centre": "Si2", "centre's_charge": 1.63, "centre's_neighbours": [{"atoms": "Si2–Sb5", "group": "SbH₂, which leaves", "length_ang": 2.571, "bond_order": 0.98, "charge": 0.29}, {"atoms": "Si2–F1", "group": "F", "length_ang": 1.61, "bond_order": 0.63, "charge": -0.58, "hydrogen_bonds_accepted": 0, "angle_from_the_leaving_atom": 114}, {"atoms": "Si2–F3", "group": "F", "length_ang": 1.61, "bond_order": 0.63, "charge": -0.58, "hydrogen_bonds_accepted": 0, "angle_from_the_leaving_atom": 117}, {"atoms": "Si2–F4", "group": "F", "length_ang": 1.61, "bond_order": 0.63, "charge": -0.58, "hydrogen_bonds_accepted": 0, "angle_from_the_leaving_atom": 113}], "highest_filled_eV": -9.623, "lowest_empty_eV": 0.764}, "etchant_with_its_waters": {"molecules": "HF₂⁻ + 3 H₂O", "highest_filled_eV": -11.33, "imaginary_modes_counted_as_real_per_cm": ["52i"]}}, "mechanism": "associative: the centre takes a new group, and the bond breaks afterwards", "lowest_path_found": [{"point": "the reactants' complex", "molecules": "SbSiH₂F₃ + HF₂⁻ + 3 H₂O", "free_energy_at_25_C_kJ_per_mol": {"ωB97M-V": 34.3, "PBE0-D3(BJ)": 39.4, "r²SCAN-D4": 31.7, "LC-ωPBE-D3(BJ)": 40.4, "ωB97M-V in C-PCM": 31.7}, "energy_without_thermal_terms_by_ωB97M-V_kJ_per_mol": -34.8, "centre": "Si2", "centre's_charge": 1.61, "centre's_neighbours": [{"atoms": "Si2–Sb5", "group": "SbH₂, which leaves", "length_ang": 2.572, "bond_order": 0.97, "charge": 0.25}, {"atoms": "Si2–F1", "group": "F", "length_ang": 1.613, "bond_order": 0.63, "charge": -0.58, "hydrogen_bonds_accepted": 0, "angle_from_the_leaving_atom": 123}, {"atoms": "Si2–F3", "group": "F", "length_ang": 1.614, "bond_order": 0.62, "charge": -0.58, "hydrogen_bonds_accepted": 0, "angle_from_the_leaving_atom": 118}, {"atoms": "Si2–F4", "group": "F", "length_ang": 1.635, "bond_order": 0.59, "charge": -0.6, "hydrogen_bonds_accepted": 0, "angle_from_the_leaving_atom": 106}]}, {"point": "saddle 1", "what": "Between the two ends of its descents, Si2–F6 forms.", "unstable_mode_per_cm": "80i", "that_mode_mostly_changes": ["Si2–F6"], "free_energy_at_25_C_kJ_per_mol": {"ωB97M-V": 35.2, "PBE0-D3(BJ)": 40.8, "r²SCAN-D4": 33.1, "LC-ωPBE-D3(BJ)": 41.7, "ωB97M-V in C-PCM": 32.5}, "energy_without_thermal_terms_by_ωB97M-V_kJ_per_mol": -36.3, "centre": "Si2", "centre's_charge": 1.61, "centre's_neighbours": [{"atoms": "Si2–Sb5", "group": "SbH₂, which leaves", "length_ang": 2.574, "bond_order": 0.96, "charge": 0.24}, {"atoms": "Si2–F1", "group": "F", "length_ang": 1.615, "bond_order": 0.62, "charge": -0.58, "hydrogen_bonds_accepted": 0, "angle_from_the_leaving_atom": 124}, {"atoms": "Si2–F3", "group": "F", "length_ang": 1.615, "bond_order": 0.62, "charge": -0.58, "hydrogen_bonds_accepted": 0, "angle_from_the_leaving_atom": 118}, {"atoms": "Si2–F4", "group": "F", "length_ang": 1.64, "bond_order": 0.58, "charge": -0.61, "hydrogen_bonds_accepted": 0, "angle_from_the_leaving_atom": 105}, {"atoms": "Si2–F6", "group": "F", "length_ang": 2.336, "bond_order": 0.17, "charge": -0.6, "hydrogen_bonds_accepted": 3, "angle_from_the_leaving_atom": 79}]}, {"point": "intermediate 1", "what": "an adduct", "molecules": "SbSiH₂F₄⁻ + HF + 3 H₂O", "free_energy_at_25_C_kJ_per_mol": {"ωB97M-V": 1.0, "PBE0-D3(BJ)": 1.1, "r²SCAN-D4": -6.7, "LC-ωPBE-D3(BJ)": 4.1, "ωB97M-V in C-PCM": -8.4}, "energy_without_thermal_terms_by_ωB97M-V_kJ_per_mol": -78.1, "centre": "Si2", "centre's_charge": 1.67, "centre's_neighbours": [{"atoms": "Si2–Sb5", "group": "SbH₂, which leaves", "length_ang": 2.597, "bond_order": 0.91, "charge": 0.09}, {"atoms": "Si2–F1", "group": "F", "length_ang": 1.656, "bond_order": 0.57, "charge": -0.59, "hydrogen_bonds_accepted": 1, "angle_from_the_leaving_atom": 120}, {"atoms": "Si2–F3", "group": "F", "length_ang": 1.644, "bond_order": 0.59, "charge": -0.6, "hydrogen_bonds_accepted": 0, "angle_from_the_leaving_atom": 128}, {"atoms": "Si2–F4", "group": "F", "length_ang": 1.704, "bond_order": 0.51, "charge": -0.65, "hydrogen_bonds_accepted": 0, "angle_from_the_leaving_atom": 90}, {"atoms": "Si2–F7", "group": "F", "length_ang": 1.736, "bond_order": 0.47, "charge": -0.62, "hydrogen_bonds_accepted": 1, "angle_from_the_leaving_atom": 92}]}, {"point": "saddle 2", "what": "Between the two ends of its descents, Si2–F6 forms and H16 moves from F6 to O9.", "unstable_mode_per_cm": "144i", "that_mode_mostly_changes": ["Si2–F6", "O9–H16", "F6–H16"], "free_energy_at_25_C_kJ_per_mol": {"ωB97M-V": 20.7, "PBE0-D3(BJ)": 28.2, "r²SCAN-D4": 11.0, "LC-ωPBE-D3(BJ)": 28.5, "ωB97M-V in C-PCM": 9.1}, "energy_without_thermal_terms_by_ωB97M-V_kJ_per_mol": -57.3, "centre": "Si2", "centre's_charge": 1.69, "centre's_neighbours": [{"atoms": "Si2–Sb5", "group": "SbH₂, which leaves", "length_ang": 2.637, "bond_order": 0.84, "charge": 0.01}, {"atoms": "Si2–F1", "group": "F", "length_ang": 1.686, "bond_order": 0.52, "charge": -0.64, "hydrogen_bonds_accepted": 0, "angle_from_the_leaving_atom": 91}, {"atoms": "Si2–F3", "group": "F", "length_ang": 1.657, "bond_order": 0.55, "charge": -0.62, "hydrogen_bonds_accepted": 0, "angle_from_the_leaving_atom": 103}, {"atoms": "Si2–F4", "group": "F", "length_ang": 1.686, "bond_order": 0.53, "charge": -0.6, "hydrogen_bonds_accepted": 1, "angle_from_the_leaving_atom": 160}, {"atoms": "Si2–F6", "group": "FH", "length_ang": 2.357, "bond_order": 0.15, "charge": -0.57, "hydrogen_bonds_accepted": 0, "angle_from_the_leaving_atom": 82}, {"atoms": "Si2–F7", "group": "F", "length_ang": 1.717, "bond_order": 0.48, "charge": -0.61, "hydrogen_bonds_accepted": 1, "angle_from_the_leaving_atom": 89}], "other_changing_bonds": [{"atoms": "F6–H16", "length_ang": 1.095, "bond_order": 0.45}, {"atoms": "O9–H16", "length_ang": 1.267, "bond_order": 0.37}]}, {"point": "intermediate 2", "what": "an adduct", "molecules": "SbSiH₂F₅²⁻ + H₃O⁺ + 2 H₂O", "free_energy_at_25_C_kJ_per_mol": {"ωB97M-V": 1.6, "PBE0-D3(BJ)": 7.5, "r²SCAN-D4": -7.1, "LC-ωPBE-D3(BJ)": 6.1, "ωB97M-V in C-PCM": -1.3}, "energy_without_thermal_terms_by_ωB97M-V_kJ_per_mol": -87.1, "centre": "Si2", "centre's_charge": 1.78, "centre's_neighbours": [{"atoms": "Si2–Sb5", "group": "SbH₂, which leaves", "length_ang": 2.727, "bond_order": 0.68, "charge": -0.15}, {"atoms": "Si2–F1", "group": "F", "length_ang": 1.701, "bond_order": 0.51, "charge": -0.65, "hydrogen_bonds_accepted": 0, "angle_from_the_leaving_atom": 92}, {"atoms": "Si2–F3", "group": "F", "length_ang": 1.739, "bond_order": 0.46, "charge": -0.62, "hydrogen_bonds_accepted": 1, "angle_from_the_leaving_atom": 90}, {"atoms": "Si2–F4", "group": "F", "length_ang": 1.771, "bond_order": 0.43, "charge": -0.6, "hydrogen_bonds_accepted": 1, "angle_from_the_leaving_atom": 88}, {"atoms": "Si2–F6", "group": "F", "length_ang": 1.703, "bond_order": 0.5, "charge": -0.65, "hydrogen_bonds_accepted": 0, "angle_from_the_leaving_atom": 89}, {"atoms": "Si2–F7", "group": "F", "length_ang": 1.69, "bond_order": 0.52, "charge": -0.65, "hydrogen_bonds_accepted": 0, "angle_from_the_leaving_atom": 177}]}, {"point": "saddle 3", "what": "Between the two ends of its descents, Si2–Sb5 breaks.", "unstable_mode_per_cm": "26i", "that_mode_mostly_changes": ["Si2–Sb5"], "free_energy_at_25_C_kJ_per_mol": {"ωB97M-V": 13.6, "PBE0-D3(BJ)": 21.1, "r²SCAN-D4": 4.7, "LC-ωPBE-D3(BJ)": 27.3, "ωB97M-V in C-PCM": 2.4}, "energy_without_thermal_terms_by_ωB97M-V_kJ_per_mol": -67.7, "centre": "Si2", "centre's_charge": 2.05, "centre's_neighbours": [{"atoms": "Si2–Sb5", "group": "SbH₂, which leaves", "length_ang": 3.595, "bond_order": 0.13, "charge": -0.5}, {"atoms": "Si2–F1", "group": "F", "length_ang": 1.656, "bond_order": 0.57, "charge": -0.62, "hydrogen_bonds_accepted": 0, "angle_from_the_leaving_atom": 85}, {"atoms": "Si2–F3", "group": "F", "length_ang": 1.676, "bond_order": 0.54, "charge": -0.59, "hydrogen_bonds_accepted": 1, "angle_from_the_leaving_atom": 75}, {"atoms": "Si2–F4", "group": "F", "length_ang": 1.677, "bond_order": 0.53, "charge": -0.6, "hydrogen_bonds_accepted": 1, "angle_from_the_leaving_atom": 76}, {"atoms": "Si2–F6", "group": "F", "length_ang": 1.654, "bond_order": 0.57, "charge": -0.62, "hydrogen_bonds_accepted": 0, "angle_from_the_leaving_atom": 83}, {"atoms": "Si2–F7", "group": "F", "length_ang": 1.625, "bond_order": 0.59, "charge": -0.61, "hydrogen_bonds_accepted": 0, "angle_from_the_leaving_atom": 173}]}, {"point": "intermediate 3", "what": "an intermediate with the bond broken and a new group on the centre", "molecules": "SiF₅⁻ + SbH₂⁻ + H₃O⁺ + 2 H₂O", "free_energy_at_25_C_kJ_per_mol": {"ωB97M-V": -4.5, "PBE0-D3(BJ)": 1.4, "r²SCAN-D4": -16.4, "LC-ωPBE-D3(BJ)": 8.4, "ωB97M-V in C-PCM": -18.8}, "energy_without_thermal_terms_by_ωB97M-V_kJ_per_mol": -80.8, "centre": "Si2", "centre's_charge": 2.1, "centre's_neighbours": [{"atoms": "Si2–Sb5", "group": "SbH₂, which leaves", "length_ang": 4.466, "bond_order": 0, "charge": -0.53}, {"atoms": "Si2–F1", "group": "F", "length_ang": 1.639, "bond_order": 0.58, "charge": -0.58, "hydrogen_bonds_accepted": 1, "angle_from_the_leaving_atom": 73}, {"atoms": "Si2–F3", "group": "F", "length_ang": 1.626, "bond_order": 0.61, "charge": -0.59, "hydrogen_bonds_accepted": 0, "angle_from_the_leaving_atom": 51}, {"atoms": "Si2–F4", "group": "F", "length_ang": 1.696, "bond_order": 0.51, "charge": -0.61, "hydrogen_bonds_accepted": 1, "angle_from_the_leaving_atom": 104}, {"atoms": "Si2–F6", "group": "F", "length_ang": 1.667, "bond_order": 0.55, "charge": -0.63, "hydrogen_bonds_accepted": 0, "angle_from_the_leaving_atom": 76}, {"atoms": "Si2–F7", "group": "F", "length_ang": 1.626, "bond_order": 0.61, "charge": -0.6, "hydrogen_bonds_accepted": 0, "angle_from_the_leaving_atom": 163}]}, {"point": "saddle 4", "what": "Between the two ends of its descents, H16 moves from O9 to Sb5.", "unstable_mode_per_cm": "1218i", "that_mode_mostly_changes": ["O9–H16", "Sb5–H16"], "free_energy_at_25_C_kJ_per_mol": {"ωB97M-V": -4.5, "PBE0-D3(BJ)": -0.4, "r²SCAN-D4": -22.2, "LC-ωPBE-D3(BJ)": 7.3, "ωB97M-V in C-PCM": -21.7}, "energy_without_thermal_terms_by_ωB97M-V_kJ_per_mol": -71.7, "centre": "Si2", "centre's_charge": 2.1, "centre's_neighbours": [{"atoms": "Si2–Sb5", "group": "SbH₂, which leaves", "length_ang": 4.416, "bond_order": 0, "charge": -0.3}, {"atoms": "Si2–F1", "group": "F", "length_ang": 1.638, "bond_order": 0.58, "charge": -0.58, "hydrogen_bonds_accepted": 1, "angle_from_the_leaving_atom": 72}, {"atoms": "Si2–F3", "group": "F", "length_ang": 1.626, "bond_order": 0.61, "charge": -0.59, "hydrogen_bonds_accepted": 0, "angle_from_the_leaving_atom": 52}, {"atoms": "Si2–F4", "group": "F", "length_ang": 1.695, "bond_order": 0.52, "charge": -0.61, "hydrogen_bonds_accepted": 1, "angle_from_the_leaving_atom": 103}, {"atoms": "Si2–F6", "group": "F", "length_ang": 1.668, "bond_order": 0.55, "charge": -0.64, "hydrogen_bonds_accepted": 0, "angle_from_the_leaving_atom": 77}, {"atoms": "Si2–F7", "group": "F", "length_ang": 1.626, "bond_order": 0.61, "charge": -0.6, "hydrogen_bonds_accepted": 0, "angle_from_the_leaving_atom": 164}], "other_changing_bonds": [{"atoms": "Sb5–H16", "length_ang": 2.057, "bond_order": 0.52}, {"atoms": "O9–H16", "length_ang": 1.219, "bond_order": 0.42}]}, {"point": "the products' complex", "molecules": "SiH₂OF₅⁻ + SbH₃ + 2 H₂O", "free_energy_at_25_C_kJ_per_mol": {"ωB97M-V": -115.9, "PBE0-D3(BJ)": -91.3, "r²SCAN-D4": -118.0, "LC-ωPBE-D3(BJ)": -103.1, "ωB97M-V in C-PCM": -119.2}, "energy_without_thermal_terms_by_ωB97M-V_kJ_per_mol": -192.3, "centre": "Si2", "centre's_charge": 2.02, "centre's_neighbours": [{"atoms": "Si2–Sb5", "group": "SbH₃, which leaves", "length_ang": 5.088, "bond_order": 0, "charge": 0.37}, {"atoms": "Si2–F1", "group": "F", "length_ang": 1.687, "bond_order": 0.52, "charge": -0.65, "hydrogen_bonds_accepted": 0}, {"atoms": "Si2–F3", "group": "F", "length_ang": 1.718, "bond_order": 0.48, "charge": -0.62, "hydrogen_bonds_accepted": 1}, {"atoms": "Si2–F4", "group": "F", "length_ang": 1.688, "bond_order": 0.52, "charge": -0.65, "hydrogen_bonds_accepted": 0}, {"atoms": "Si2–F6", "group": "F", "length_ang": 1.678, "bond_order": 0.54, "charge": -0.64, "hydrogen_bonds_accepted": 0}, {"atoms": "Si2–F7", "group": "F", "length_ang": 1.685, "bond_order": 0.52, "charge": -0.65, "hydrogen_bonds_accepted": 0}, {"atoms": "Si2–O9", "group": "OH₂", "length_ang": 1.908, "bond_order": 0.39, "charge": -0.69, "hydrogen_bonds_accepted": 0}]}], "barrier": {"at_25_C_kJ_per_mol": {"ωB97M-V": 35.2, "PBE0-D3(BJ)": 40.8, "r²SCAN-D4": 33.1, "LC-ωPBE-D3(BJ)": 41.7, "ωB97M-V in C-PCM": 32.5}, "range_over_the_methods_kJ_per_mol": 9.2, "that_range_as_percent_of_ωB97M-V's_barrier": 26, "by_ωB97M-V_it_runs": "from the separate reactants to saddle 1", "its_parts_by_ωB97M-V_kJ_per_mol": {"energy_in_a_vacuum": -76.0, "the_continuum": 39.7, "zero_point_energy": 11.2, "thermal_enthalpy": -2.9, "minus_T_times_entropy": 63.3}, "the_same_rise_by_the_structures'_B3LYP-D4_kJ_per_mol": 40.8}, "rates": [{"celsius": 25, "barrier_by_ωB97M-V_kJ_per_mol": 35.2, "log10_of_the_rate_per_second_with_1_mol_per_L_of_etchant": {"ωB97M-V": 6.6, "PBE0-D3(BJ)": 5.6, "r²SCAN-D4": 7.0, "LC-ωPBE-D3(BJ)": 5.5, "ωB97M-V in C-PCM": 7.1}, "log10_of_the_dilute_rate_constant_from_the_separate_reactants_by_ωB97M-V_L_per_mol_s": 6.6}, {"celsius": 80, "barrier_by_ωB97M-V_kJ_per_mol": 46.6, "log10_of_the_rate_per_second_with_1_mol_per_L_of_etchant": {"ωB97M-V": 6.0, "PBE0-D3(BJ)": 5.1, "r²SCAN-D4": 6.3, "LC-ωPBE-D3(BJ)": 5.0, "ωB97M-V in C-PCM": 6.4}}], "other_minima": [{"point": "intermediate 4", "what": "an adduct", "molecules": "SbSiH₄OF₄⁻ + HF + 2 H₂O", "free_energy_at_25_C_kJ_per_mol": {"ωB97M-V": 16.2, "PBE0-D3(BJ)": 22.9, "r²SCAN-D4": 7.0, "LC-ωPBE-D3(BJ)": 22.3, "ωB97M-V in C-PCM": 4.3}, "energy_without_thermal_terms_by_ωB97M-V_kJ_per_mol": -68.2, "centre": "Si2", "centre's_charge": 1.7, "centre's_neighbours": [{"atoms": "Si2–Sb5", "group": "SbH₂, which leaves", "length_ang": 2.677, "bond_order": 0.78, "charge": -0.05}, {"atoms": "Si2–F1", "group": "F", "length_ang": 1.73, "bond_order": 0.47, "charge": -0.61, "hydrogen_bonds_accepted": 1, "angle_from_the_leaving_atom": 89}, {"atoms": "Si2–F3", "group": "F", "length_ang": 1.691, "bond_order": 0.51, "charge": -0.65, "hydrogen_bonds_accepted": 0, "angle_from_the_leaving_atom": 92}, {"atoms": "Si2–F4", "group": "F", "length_ang": 1.682, "bond_order": 0.53, "charge": -0.64, "hydrogen_bonds_accepted": 0, "angle_from_the_leaving_atom": 94}, {"atoms": "Si2–F6", "group": "F", "length_ang": 1.698, "bond_order": 0.5, "charge": -0.61, "hydrogen_bonds_accepted": 1, "angle_from_the_leaving_atom": 173}, {"atoms": "Si2–O9", "group": "OH₂", "length_ang": 2.023, "bond_order": 0.34, "charge": -0.69, "hydrogen_bonds_accepted": 0, "angle_from_the_leaving_atom": 91}]}], "net_reaction": {"about": "That bond's reaction with the neutral reagent, between separate molecules in the continuum with no explicit water, each at 1 mol/L but for water, which is pure. Against eight measured equilibria, ωB97M-V's net reactions are 28 kJ/mol (109%) too favourable for the four in which HF replaces a borate's OH, and 6 (47%) off on average for the rest. Against the NBS tables (Wagman et al., J. Phys. Chem. Ref. Data 11, Suppl. 2, 1982), ωB97M-V in SMD hydrates a lone HF 14 kJ/mol (43%) too weakly, and a water 4 kJ/mol (16%) too strongly, which by itself makes the side with HF too high.", "smiles": "F + F[Si](F)(F)[SbH2] >> F[Si](F)(F)F + [SbH3]", "free_energy_at_25_C_kJ_per_mol": {"ωB97M-V": -95.0, "PBE0-D3(BJ)": -81.8, "r²SCAN-D4": -100.6, "LC-ωPBE-D3(BJ)": -86.8, "CCSD(T)": -99.7, "ωB97M-V in C-PCM": -104.3}, "energy_without_thermal_terms_by_ωB97M-V_kJ_per_mol": -87.4}, "other_saddles_or_held_points": {"about": "These are the structures' own B3LYP-D4 energies, with no thermal terms, above the reactants' complex. None is on the paths above.", "list": [{"between": ["the products' complex", "an intermediate with the bond broken and a new group on the centre"], "is_a_saddle": true, "energy_kJ_per_mol": -28.3, "changing_bonds_ang": ["Sb–H 2.07", "O–H 1.21"]}, {"between": ["intermediate 4", "intermediate 1"], "is_a_saddle": true, "energy_kJ_per_mol": -10.3, "changing_bonds_ang": ["Si–O 2.79"]}, {"between": ["the products' complex", "intermediate 2"], "is_a_saddle": true, "energy_kJ_per_mol": 0.2, "changing_bonds_ang": ["Si–Sb 2.81", "Sb–H 1.97", "O–H 1.58", "O–H 1.02", "O–H 1.26"]}, {"between": ["intermediate 3", "an intermediate with the bond broken and a new group on the centre"], "is_a_saddle": true, "energy_kJ_per_mol": 0.9, "changing_bonds_ang": ["Si–O 3.12"]}, {"between": ["the products' complex", "an intermediate with the bond broken and a new group on the centre"], "is_a_saddle": true, "energy_kJ_per_mol": 4.1, "changing_bonds_ang": ["Sb–H 2.01", "F–H 1.17", "F–H 1.63", "O–H 1.07", "O–H 1.40"]}, {"between": ["intermediate 4", "an intermediate with the bond broken and a new group on the centre"], "is_a_saddle": true, "energy_kJ_per_mol": 14.7, "changing_bonds_ang": ["Si–Sb 3.31"]}]}, "starts_in_the_search": 8687, "doubts": ["Some of these results are doubtful; see the notes after them."], "series": ["SiF₃ bound to a dopant, in which what changes is the group that leaves", "SiF₃–SbH₂ with each etchant"], "structures_ang": {"the separate cluster": ["F -0.429 0.576 -2.085", "Si 0.267 -0.113 -0.807", "F -0.232 -1.643 -0.877", "F 1.824 -0.198 -1.206", "Sb -0.158 1.145 1.396", "H -1.738 0.472 1.376", "H 0.466 -0.238 2.202"], "the reactants' complex": ["F -1.652 1.417 1.594", "Si -1.956 0.651 0.207", "F -1.088 1.371 -0.947", "F -3.418 1.296 -0.136", "Sb -2.249 -1.901 0.071", "F 0.278 -0.148 0.714", "F 0.751 -0.780 2.951", "O 1.226 -1.603 -1.327", "O 1.823 1.974 0.112", "O 2.277 0.782 -2.421", "H -3.929 -1.738 0.403", "H -1.890 -2.025 1.742", "H 0.543 -0.520 2.009", "H 0.866 -1.114 -0.549", "H 0.444 -2.001 -1.739", "H 2.603 1.931 0.685", "H 1.259 1.215 0.391", "H 1.921 -0.099 -2.172", "H 2.189 1.294 -1.588"], "saddle 1": ["F -1.650 1.415 1.614", "Si -1.932 0.645 0.223", "F -1.095 1.391 -0.941", "F -3.405 1.283 -0.110", "Sb -2.272 -1.900 0.046", "F 0.227 -0.114 0.695", "F 0.745 -0.769 2.928", "O 1.225 -1.608 -1.309", "O 1.830 1.984 0.101", "O 2.302 0.761 -2.415", "H -3.937 -1.729 0.440", "H -1.853 -2.074 1.698", "H 0.518 -0.501 1.998", "H 0.848 -1.108 -0.549", "H 0.454 -2.011 -1.735", "H 2.599 1.930 0.687", "H 1.247 1.240 0.378", "H 1.939 -0.115 -2.162", "H 2.209 1.281 -1.587"], "intermediate 1": ["F -1.441 -1.498 1.110", "Si -1.790 0.096 1.387", "F -2.441 0.311 2.882", "F -3.344 -0.132 0.727", "Sb -1.285 1.889 -0.423", "F 2.604 1.020 -0.975", "F -0.211 0.286 2.081", "O 0.834 -0.358 -2.641", "O 2.065 -0.483 0.815", "O 0.704 -2.300 -0.652", "H -0.343 2.880 0.613", "H -2.715 2.766 -0.057", "H 1.317 -0.122 1.341", "H 0.012 0.158 -2.595", "H 1.485 0.199 -2.165", "H 1.653 -1.248 0.326", "H 2.379 0.399 -0.173", "H -0.140 -2.183 -0.181", "H 0.656 -1.680 -1.419"], "saddle 2": ["F 1.847 -2.196 1.062", "Si 0.725 -0.946 1.203", "F 0.386 -1.171 2.810", "F -0.464 -1.990 0.619", "Sb 2.656 0.849 1.239", "F 1.086 -0.784 -1.121", "F -0.401 0.331 0.976", "O -0.669 2.421 -0.770", "O -0.693 0.207 -2.315", "O -2.522 -1.340 -1.103", "H 1.893 1.814 2.446", "H 3.574 0.028 2.445", "H -0.748 1.109 -1.897", "H -0.497 1.810 -0.024", "H 0.150 2.932 -0.869", "H 0.273 -0.328 -1.695", "H -1.481 -0.293 -1.963", "H -3.232 -0.866 -0.643", "H -1.884 -1.587 -0.401"], "intermediate 2": ["F 2.867 -1.094 -1.560", "Si 1.337 -1.438 -0.902", "F 1.858 -0.862 0.654", "F -0.246 -1.790 -0.190", "Sb 0.413 1.059 -1.493", "F 0.748 -1.981 -2.405", "F 1.826 -3.000 -0.481", "O 0.559 0.756 2.338", "O -2.796 1.412 0.068", "O -1.553 -0.353 1.461", "H 1.689 1.976 -0.785", "H 1.125 1.204 -3.056", "H 0.632 1.681 2.054", "H -2.104 0.328 0.922", "H -1.101 -0.957 0.793", "H -3.544 1.056 -0.439", "H -2.095 1.586 -0.599", "H -0.765 0.166 1.888", "H 1.150 0.251 1.730"], "saddle 3": ["F 2.954 -1.343 -1.440", "Si 1.569 -1.729 -0.619", "F 1.928 -0.493 0.455", "F -0.006 -1.663 -0.047", "Sb 0.194 1.227 -2.134", "F 0.988 -2.467 -1.981", "F 2.092 -3.008 0.238", "O 0.613 1.265 2.113", "O -1.511 1.683 0.746", "O -2.496 -0.683 0.610", "H 1.126 2.593 -2.640", "H -0.763 1.307 -3.571", "H 0.444 0.836 2.967", "H -0.684 1.549 1.351", "H -2.772 -1.052 1.464", "H -1.982 0.768 0.734", "H -1.111 1.769 -0.200", "H -1.672 -1.156 0.377", "H 1.089 0.598 1.576"], "intermediate 3": ["F 0.273 1.106 -1.653", "Si -0.967 0.161 -2.158", "F -2.034 -0.479 -1.111", "F 0.025 -1.199 -1.945", "Sb -1.898 1.446 2.017", "F -1.925 1.513 -2.342", "F -1.088 -0.183 -3.742", "O 0.013 -2.606 0.411", "O 0.808 -0.613 1.828", "O 2.357 0.617 0.171", "H -1.220 2.555 0.876", "H -1.365 2.450 3.324", "H 0.492 -1.437 1.298", "H 0.012 -2.223 -0.492", "H 0.662 -3.327 0.386", "H -0.023 0.010 1.941", "H 1.455 -0.108 1.213", "H 1.733 0.858 -0.541", "H 2.688 1.461 0.517"], "saddle 4": ["F 0.260 1.117 -1.657", "Si -0.966 0.156 -2.163", "F -2.025 -0.496 -1.116", "F 0.041 -1.190 -1.951", "Sb -1.813 1.384 1.993", "F -1.943 1.495 -2.348", "F -1.083 -0.189 -3.748", "O -0.021 -2.647 0.392", "O 0.789 -0.602 1.877", "O 2.377 0.684 0.170", "H -1.156 2.492 0.844", "H -1.224 2.357 3.296", "H 0.490 -1.408 1.352", "H -0.002 -2.242 -0.499", "H 0.625 -3.370 0.357", "H -0.181 0.133 1.942", "H 1.431 -0.114 1.277", "H 1.733 0.899 -0.530", "H 2.670 1.542 0.514"], "the products' complex": ["F 1.104 2.250 1.053", "Si 1.595 1.254 -0.217", "F 1.378 -0.112 0.804", "F 1.702 2.591 -1.242", "Sb -2.675 0.280 2.373", "F 3.220 1.345 0.192", "F 1.861 0.217 -1.518", "O -1.129 -1.089 -1.702", "O -0.255 1.137 -0.666", "O 0.252 -2.491 0.174", "H -2.640 -0.746 0.997", "H -2.168 1.631 1.432", "H 0.736 -1.677 0.437", "H -0.658 -1.731 -1.111", "H -0.769 -1.244 -2.589", "H -0.580 0.281 -1.106", "H -0.856 1.310 0.083", "H 0.933 -3.095 -0.157", "H -1.050 -0.112 2.761"], "intermediate 4": ["F 1.027 0.679 -0.214", "Si -0.506 0.938 -0.970", "F -2.022 1.022 -1.716", "F -0.426 2.598 -0.707", "Sb 0.753 1.075 -3.328", "F -1.263 0.654 0.524", "F 0.001 -2.515 1.000", "O 1.358 -0.834 1.982", "O -0.659 -1.071 -1.138", "O -0.550 0.650 3.163", "H -0.455 0.266 -4.254", "H 1.628 -0.399 -3.144", "H -0.267 1.522 3.480", "H 0.621 -1.794 1.487", "H 1.440 -0.239 1.201", "H -0.431 -1.615 -0.337", "H -0.118 -1.421 -1.868", "H -0.883 0.803 2.254", "H 0.753 -0.320 2.585"]}, "notes_on_the_results": {"doubts": ["For saddle 3: the surface is so flat that the vibrations don't confirm it as a saddle."]}, "run_times": ["search by a learned potential (OrbMol-v2) plus a model of solvation, 2 runs (12 to 19 atoms): 333 to 999 s each on 16 vCPUs (AMD EPYC).", "convergence of saddles, with the descents to their ends, by B3LYP-D4 in C-PCM water, in PySCF, 16 runs (19 atoms): 47 to 1,513 s each on 8 vCPUs (AMD EPYC, Intel Xeon).", "relaxation of the lowest candidates by B3LYP-D4 in C-PCM water, in PySCF, 8 runs (19 atoms): 60 to 886 s each on 8 vCPUs (AMD EPYC, Intel Xeon).", "vibrations by B3LYP-D4 in C-PCM water, in PySCF, 10 runs (19 atoms): 287 to 627 s each on 16 vCPUs (AMD EPYC, Intel Xeon).", "def2-TZVPD single points in PySCF, in four functionals in SMD water, and in ωB97M-V also in C-PCM and a vacuum, 17 runs (2 to 19 atoms): 11 to 650 s each on 4 vCPUs (AMD EPYC, Intel Xeon).", "search by a learned potential (OrbMol-v2) plus a model of solvation, 4 runs (2 to 7 atoms): 11 to 22 s each on 4 vCPUs (AMD EPYC, Intel Xeon).", "relaxation of the lowest candidates by B3LYP-D4 in C-PCM water, in PySCF, 5 runs (2 to 12 atoms): 12 to 105 s each on 4 vCPUs (AMD EPYC, Intel Xeon).", "vibrations by B3LYP-D4 in C-PCM water, in PySCF, 5 runs (2 to 12 atoms): 7 to 189 s each on 4 vCPUs (AMD EPYC)."]}